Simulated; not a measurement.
{"formula": "Sr3OTe2", "space_group": "C2/c", "property": "band gap under pressure", "method": {"name": "r²SCAN+rVV10, from cells of slightly less and more volume with the shape and atoms relaxed, at 0 K", "program": "dft", "known_error": "In our tests of r²SCAN on nine mostly stiff crystals without moments, the gap's dE/d ln V was on average 1.0 eV from the measured one and its dE/dP 7 meV per GPa, though a soft crystal's error per GPa can be many times that."}, "notes": ["The slopes leave out spin–orbit coupling, which can change them.", "The remaining notes are on the crystal's structure and ground state.", "The gap in r²SCAN+rVV10 is typically 20 to 30% too narrow, by our tests.", "With spin–orbit coupling a gap in r²SCAN+rVV10 is usually too narrow, so it needn't be nearer the real one than the gap without."], "caution": "The crystal's structure or ground state is in some doubt; see the notes after the results.", "values": {"gap_slope_with_pressure_meV_per_GPa": -35.0, "gap_slope_with_log_volume_eV": 1.36, "least_direct_gap_slope_with_log_volume_eV": 1.36, "hydrostatic_bulk_modulus_GPa": 38.8}, "structure": {"cell": {"a": 6.952, "b": 13.97, "c": 15.611, "beta": 93.66}, "sites": [["Sr", "4e", 0, 0, 0.25], ["Sr", "4e", 0, 0.4097, 0.25], ["Sr", "8f", 0.1991, 0.3351, 0.8656], ["Sr", "8f", 0.2405, 0.0954, 0.5403], ["O", "8f", 0.228, 0.4998, 0.836], ["Te", "8f", 0.2202, 0.2024, 0.3452], ["Te", "8f", 0.243, 0.1044, 0.9266]], "relaxed_in": "r²SCAN+rVV10", "starting_structure": "a calculated one from the Alexandria database"}, "ground_state": {"method": "r²SCAN+rVV10", "program": "dft", "energy_above_hull_meV_per_atom": 53, "band_gap_eV": 2.84, "band_gap_with_spin_orbit_eV": 2.63, "magnetic_order": "none"}, "notes_on_the_results": {"notes": ["With 2% less and more volume (steps of 0.02 in ln V), and the shape and atoms relaxed, the pressure changes by +0.81 and −0.74 GPa, which is a bulk modulus of 38.8 GPa. Each 1% of volume changes a by 0.44%, b by 0.32% and c by 0.24%, and the angles too.", "The r²SCAN+rVV10 gap changes by −28 meV when squeezed and by +27 meV when stretched, so dE/d ln V is 1.36 eV and dE/dP is −35.0 meV per GPa.", "The gap stays direct, so the least direct gap has nearly the same slope.", "The remaining notes are on the crystal's structure and ground state.", "The ground state's band edges weren't searched for again with spin–orbit coupling, so its gap with that may be too wide."]}, "run_times": {"this_property": ["r²SCAN+rVV10 relaxation in a fixed cell, 7 runs (24 atoms, 75 k-points): from 26 s to 89 s (both of those: 3 steps) on 16 vCPUs, summing to 5.3 min.", "r²SCAN+rVV10 single point with band energies, 3 runs (24 atoms, 16 k-points): from 15 s (bands at 22 k-points) to 34 s (bands at 30 k-points) on 16 vCPUs, summing to 70 s.", "Together these used 1.7 vCPU-hours."]}}